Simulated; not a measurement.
{"step": "MoI* → Mo* + I*", "face": "Mo(321)", "about": "Part of a network of reactions for the thermal atomic layer deposition of Mo on itself. The slab was cut from the crystal at rev-vdW-DF2's lattice (a = 3.149 Å), and is 8.2 Å thick, with its lowest 45% of atoms held. It has narrow (110) terraces, between close-packed steps. In rev-vdW-DF2's tests of this slab with Cl, CO and an adatom, a finer k-mesh than the energies' moved an energy of adsorption by up to 0.02 eV (0.9%), a wider cell (where the site was the same) by 0.010 eV (0.5%), and more held layers by 0.007 eV (0.4%), where the percentages are of those energies' mean size.", "method": "Plane-wave PAW DFT in our DFT code. rev-vdW-DF2 made the structures and vibrations, from starts that learned potentials proposed, and r²SCAN+rVV10, optB88-vdW and RPBE are single points on those structures. optB88-vdW is close kin to rev-vdW-DF2, so their agreement shows little, and RPBE has no dispersion, so it binds large fragments too weakly. A star marks what is adsorbed. Each fragment is alone in its cell on a clean face, where a film that grows is crowded and rough. Energies are electronic, with no zero-point energy unless they say so. The slab is Mo66, with its lowest 30 atoms held, in a cell of 1.11 nm² by 25 Å, with a dipole correction. Its k-mesh is 2×2 shifted for structures and 3×3 for energies, which are extrapolated from a Gaussian smearing of 0.2 eV. Each energy had a search for lower electronic states. rev-vdW-DF2's also tested for a magnet, and the other methods have spin only where it found one. Wavenumbers are with the slab held still, so by the reduced mass the stretch of a bond to one of its atoms is too low, by up to about half where that atom is much the lighter. Reactants and products are each at their lowest found, and apart, from runs that aren't among those timed here. Atoms count as bonded within 1.22 times the sum of their covalent radii plus 0.1 Å, and hollows of different stacking aren't told apart.", "search": "The learned potential PET-MAD began 18 scans and 40 guesses with the bonds half made, and refined the lowest, which it also tried at 24 other places. Another learned potential climbed from 32 copies of the lowest tops. DFT tried 4 of the lowest paths, and a lower one may exist. Moves between sites and conformers are taken to be faster than the step. One calculator jumped between all these structures, which is the likely cause of any warning on its trajectory's energy.", "known_errors": ["Against 15 barriers of small molecules on Ru, Rh, Ir and NiAl, derived from measurements (three are those of functionals that match molecular beams, one of them RPBE), the mean absolute error was 0.41 eV (46% of the mean size) in rev-vdW-DF2, 0.50 (55%) in r²SCAN+rVV10, 0.35 (39%) in optB88-vdW and 0.16 (18%) in RPBE. On average rev-vdW-DF2 put the 7 from the gas 0.56 eV (77%) too low, the 5 splittings on the surface 0.29 eV (31%) too low and the 3 recombinations 0.28 eV (22%) too high. In rev-vdW-DF2, 29 differences between them of over 0.2 eV (0.87 on average) were 58% off, and 86% had the right sign. So rev-vdW-DF2 missed our pass mark (0.2 eV and 25%, with differences under 50% off and 85% right in sign). RPBE met it. Trends between faces are barely tested. No measured case had a halogen, a precursor or a large ligand, or was on Mo or a silicide.", "In all 26 whole reactions that were checked against tabulated enthalpies (of metal halides, carbonyls and RuO₄), all four methods put the way from the gaseous precursor to the film too far uphill, by a mean 1.6 to 1.9 eV a molecule (47% to 57% of the mean size). Their spread doesn't show this error, and how it's shared among the steps is unknown.", "A random 162 steps were searched again on PET-MAD alone, about three times as hard and from another seed. In rev-vdW-DF2 its top was over 0.1 eV lower (about 14% of a typical barrier) in 24, and that much higher in 11. Only 10 of the lower ones were converged saddles that lead to the products, and those were at most 0.5 eV lower.", "As a test of the program alone, VASP made r²SCAN+rVV10 single points on the same structures for 1099 steps of smaller fragments without spin. Its barriers differed from our DFT code's by a mean 0.004 eV (0.6% of their mean size), and by at most 0.03."], "outcome": "The top is a saddle that was converged on DFT's forces, with a negative curvature along its mode. DFT relaxations from its two sides gave the structures before and after it. Those could stop at 0.05 eV/Å, so either may be a shelf and no true minimum.", "top_above_the_reactants_eV": {"rev-vdW-DF2": 0.2, "r²SCAN+rVV10": 0.23, "optB88-vdW": 0.18, "RPBE": 0.21, "range": "0.05 eV, 24% of their mean size (0.05 eV without RPBE)"}, "reaction_energy_eV": {"rev-vdW-DF2": 0.09, "r²SCAN+rVV10": 0.1, "optB88-vdW": 0.09, "RPBE": 0.13, "range": "0.04 eV, 39% of their mean size (0.01 eV without RPBE)", "signs": "agree"}, "rates": {"about": "By transition-state theory, at kT/h over the highest in free energy of the top and the two sides, with no tunnelling, diffusion or count of equivalent paths. Where two fragments meet, a constant is per site, and is to be multiplied by both coverages. The adsorbate's atoms vibrate harmonically on a rigid slab, with imaginary modes and those under 50 cm⁻¹ raised to that, which understates the entropy of what is loosely bound.", "°C": [200, 300, 400], "forward": {"rev-vdW-DF2_zero_point_change_to_the_top_eV": -0.01, "rev-vdW-DF2_prefactor_over_the_top_at_300_°C_per_s": "1.8e+12", "log10_rate_constant_per_s": {"rev-vdW-DF2": [10.2, 10.6, 10.8], "r²SCAN+rVV10": [9.9, 10.3, 10.6], "optB88-vdW": [10.4, 10.7, 11.0], "RPBE": [10.1, 10.5, 10.7], "range": [0.5, 0.4, 0.4], "range_without_RPBE": [0.5, 0.4, 0.4]}}, "backward": {"rev-vdW-DF2_zero_point_change_to_the_top_eV": 0.0, "rev-vdW-DF2_prefactor_over_the_top_at_300_°C_per_s": "1.4e+12", "log10_rate_constant_per_s": {"rev-vdW-DF2": [11.0, 11.2, 11.3], "r²SCAN+rVV10": [10.8, 11.0, 11.2], "optB88-vdW": [11.2, 11.4, 11.5], "RPBE": [11.4, 11.5, 11.6], "range": [0.6, 0.5, 0.4], "range_without_RPBE": [0.4, 0.4, 0.3]}}}, "in_rev-vdW-DF2": {"apart": {"MoI*": "Mo to 6 Mo; I to 2 Mo", "Mo*": "Mo to 6 Mo", "I*": "I to 3 Mo"}, "along_the_path": {"before": {"eV_against_the_top_on_the_structures_mesh": -0.1, "parting_Mo1–I2_Å": 3.26, "bonded": "Mo to 6 Mo; I to 3 Mo"}, "top": {"eV_against_the_top_on_the_structures_mesh": 0.0, "parting_Mo1–I2_Å": 4.21, "bonded": "Mo to 6 Mo; I to 2 Mo"}, "after": {"eV_against_the_top_on_the_structures_mesh": -0.05, "parting_Mo1–I2_Å": 5.0, "bonded": "Mo to 6 Mo; I to 2 Mo"}}, "at_the_top": {"bonds_to_the_slab_Å": {"Mo1–Mo(s)": [2.4, 2.59, 2.64, 2.96, 2.97, 3.02], "I2–Mo(s)": [2.8, 2.83]}, "bader_charge_e": -0.55, "bader_charges_e": {"Mo1": -0.11, "I2": -0.44}, "work_function_eV": {"clean": 4.45, "with_it": 4.4}, "d_band_centre_of_the_bonded_atoms_when_clean_eV": -0.18, "largest_move_of_a_slab_atom_Å": 0.1, "wavenumbers_cm-1": "24i 66 83 102 122 209", "structure_Å": "Mo1 0.00 0.00 0.70; I2 1.56 3.53 2.37; Mo(s) -0.89 0.21 -1.52; Mo(s) 1.16 -1.70 -1.44; Mo(s) 0.07 2.61 -0.69; Mo(s) 2.07 0.70 -0.69; Mo(s) -0.85 -2.41 0.03; Mo(s) -2.88 -0.61 0.02; Mo(s) 1.04 5.02 0.05; Mo(s) 3.11 3.04 0.05"}}, "run_times": ["a search for a fragment's poses with the learned potential PET-MAD (68 atoms): 100 s on 16 vCPUs (AMD EPYC).", "a search for a step's saddles with the learned potential PET-MAD (68 atoms): 208 s on 16 vCPUs (AMD EPYC).", "rev-vdW-DF2 search for a saddle and its ends in our DFT code, with the learned potential PET-MAD choosing the steps, 2 runs (68 atoms): 275 to 784 s each on 16 vCPUs (AMD EPYC).", "rev-vdW-DF2 relaxation of a slab in our DFT code (66 atoms): 29 s on 16 vCPUs (AMD EPYC).", "rev-vdW-DF2 single point on a slab in our DFT code, with a search for lower electronic states, 3 runs (66 to 68 atoms): 16 to 300 s each on 16 vCPUs (AMD EPYC).", "r²SCAN+rVV10 single point on a slab in our DFT code, with a search for lower electronic states, 2 runs (66 to 68 atoms): 114 to 117 s each on 16 vCPUs (AMD EPYC).", "optB88-vdW single point on a slab in our DFT code, with a search for lower electronic states, 2 runs (66 to 68 atoms): 36 to 64 s each on 16 vCPUs (AMD EPYC).", "RPBE single point on a slab in our DFT code, with a search for lower electronic states, 2 runs (66 to 68 atoms): 34 to 60 s each on 16 vCPUs (AMD EPYC).", "searches for saddles and their ends with a learned potential, and not DFT (68 atoms): 15 s on one shared H100.", "rev-vdW-DF2 force constants of an adsorbate by finite differences in our DFT code (68 atoms): 213 s on 16 vCPUs (AMD EPYC)."]}